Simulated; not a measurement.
{"formula": "Te2O5", "space_group": "P2_1", "property": "vacancy", "of": {"defect": "O vacancy", "site": ["O", "2a", 0.333, 0.2075, 0.2237], "charge": 0}, "method": {"name": "r²SCAN supercell, relaxed in a fixed cell", "program": "dft", "known_error": "In 25 pure metals the vacancy's energy was 0.3 eV from the measured one on average and up to 1.1 eV off, and O's in twelve oxides 0.8 eV and up to 1.9; no alloy or metallic compound was checked, and of magnetic compounds only two oxides, whose O vacancies were 0.3 and 0.9 eV too high."}, "notes": ["It is in a supercell of 84 atoms that repeats every 10.7 Å.", "In the compound the chemical potential of O is at most its element's, and wherever it is lower, the vacancy costs less by as much.", "Only the neutral defect was calculated, though in a crystal with a gap a charged one may cost less.", "An element's sites are numbered in the order in which the structure lists them.", "The values leave out spin–orbit coupling.", "The remaining notes are on the crystal's structure and ground state.", "The gap in r²SCAN is typically 20 to 30% too narrow, by our tests."], "structure": {"cell": {"a": 5.411, "b": 4.73, "c": 8.028, "beta": 103.82}, "sites": [["Te", "2a", 0.1379, 0, 0.3785], ["Te", "2a", 0.2562, 0.3864, 0.0106], ["O", "2a", 0.0335, 0.6474, 0.0966], ["O", "2a", 0.1222, 0.347, 0.4884], ["O", "2a", 0.1676, 0.5795, 0.7931], ["O", "2a", 0.333, 0.2075, 0.2237], ["O", "2a", 0.4694, 0.1466, 0.9084]], "relaxed_in": "r²SCAN", "starting_structure": "a measured one from the Crystallography Open Database"}, "values": {"formation_energy_with_its_atom_put_in_its_element_eV": 1.07, "the_same_with_no_atom_moved_eV": 2.2, "element_as": "O₂ molecules", "change_of_net_moment_muB": 0.0}, "ground_state": {"method": "r²SCAN", "program": "dft", "energy_above_hull_meV_per_atom": 0, "magnetic_order": "none"}, "notes_on_the_results": {"notes": ["Of the sites that DFT relaxed, the cheapest is O4.", "Relaxing moves the nearest atoms: 2 Te by between 0.13 Å inwards and 0.35 Å outwards.", "The crystal's gap in r²SCAN is 2.42 eV, and the vacancy leaves no level deep in it, and no free electrons or holes. Its filled levels lie up to about 0.1 eV above the valence band, so any electrons that it frees lie there or lower.", "A learned potential (PET-OMat) gave DFT its first guess, and found no other low minimum by pushing the atoms around this vacancy. From the undistorted crystal, DFT reached the same energy. Further sites were relaxed only with that potential, which puts O3, O1, O5 and O2 higher, though it can misrank them."]}, "run_times": {"this_property": ["The learned potential PET-OMat, relaxations of a supercell with a vacancy (83 atoms, 5 defect positions): 1.8 min on 16 vCPUs (AMD EPYC).", "r²SCAN relaxation in a fixed cell, 3 runs (8 k-points): from 3.5 min (84 atoms, 4 steps) to 8.5 min (83 atoms, 11 steps) on 16 vCPUs, summing to 19 min.", "r²SCAN single point, 6 runs (83 atoms): from 62 s (8 k-points) to 2.7 min (8 k-points, spin-polarised) on 16 vCPUs (AMD EPYC), summing to 12 min.", "r²SCAN single point, 2 runs (14 atoms): 7 s (48 k-points) and 14 s (108 k-points) on 4 vCPUs (AMD EPYC).", "Together these used 8.7 vCPU-hours.", "Its runs, timed or not, include those on the perfect crystal, but not any shared ones behind its element's energy."]}}